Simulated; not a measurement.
{"series": "The ions of Ru(C4H6)(CO)ₙ, in the gas", "what_changes": "the number of CO ligands, n", "about": "These values are gathered from the members' own records, and the series may have further members that aren't given here. A pair of members is compared in the methods that have both. The methods disagree on it if two put it in opposite orders, each by more than any stated margin, and it's otherwise too close to tell if one is within that margin. Signs are counted likewise. A percentage is null where the mean size is within the margin. Agreement between methods doesn't show that they're right.", "quantities": [{"quantity": "the vertical ionisation energy, in eV", "methods_and_checks": ["Single points in PySCF, in a triple-zeta basis with diffuse functions (quadruple zeta for CCSD(T)), on ωB97X-D3(BJ) structures, with a shared spin–orbit shift and, unless the value is vertical, zero-point energy. A member may never have been made. The check that follows covers only the members that are marked as within it. On 24 measured vertical ionisation energies of transition metals' compounds (d⁰ and d¹⁰ halides and oxides, metallocenes and two carbonyls), ωB97M-V is off by a mean of 0.22 eV (2.3%), which passes the limit of 5% that was set beforehand, as do its trends."], "members": [{"member": "Ru(C4H6)", "ωB97M-V": 6.43, "PBE0-D3(BJ)": 6.36, "r²SCAN-D4": 6.36, "B2GP-PLYP-D3(BJ)": 6.5, "CCSD(T)": 6.55}, {"member": "Ru(C4H6)(CO)", "ωB97M-V": 7.58, "PBE0-D3(BJ)": 7.58, "r²SCAN-D4": 7.59, "B2GP-PLYP-D3(BJ)": 7.73, "CCSD(T)": 7.68}, {"member": "Ru(C4H6)(CO)2", "ωB97M-V": 8.07, "PBE0-D3(BJ)": 8.13, "r²SCAN-D4": 8.17, "B2GP-PLYP-D3(BJ)": 8.35}, {"member": "Ru(C4H6)(CO)3", "ωB97M-V": 8.3, "PBE0-D3(BJ)": 8.35, "r²SCAN-D4": 8.37, "B2GP-PLYP-D3(BJ)": 8.57}], "agreement": {"margin": 0.05, "all methods": {"on_each_member's_sign": {"agree": 4, "disagree": 0}, "on_each_pair's_order": {"agree": 6, "disagree": 0}}, "PBE0-D3(BJ) against ωB97M-V": {"on_each_member's_sign": {"agree": 4, "disagree": 0}, "on_each_pair's_order": {"agree": 6, "disagree": 0}, "mean_difference": 0.01, "mean_absolute_difference_as_percent_of_the_mean_size": 0.6, "mean_absolute_difference_in_changes_between_members_as_percent_of_their_mean_size": 7.2}, "r²SCAN-D4 against ωB97M-V": {"on_each_member's_sign": {"agree": 4, "disagree": 0}, "on_each_pair's_order": {"agree": 6, "disagree": 0}, "mean_difference": 0.0275, "mean_absolute_difference_as_percent_of_the_mean_size": 0.8, "mean_absolute_difference_in_changes_between_members_as_percent_of_their_mean_size": 9.3}, "B2GP-PLYP-D3(BJ) against ωB97M-V": {"on_each_member's_sign": {"agree": 4, "disagree": 0}, "on_each_pair's_order": {"agree": 6, "disagree": 0}, "mean_difference": 0.192, "mean_absolute_difference_as_percent_of_the_mean_size": 2.5, "mean_absolute_difference_in_changes_between_members_as_percent_of_their_mean_size": 12.3}, "CCSD(T) against ωB97M-V": {"on_each_member's_sign": {"agree": 2, "disagree": 0}, "on_each_pair's_order": {"agree": 1, "disagree": 0}, "mean_difference": 0.11, "mean_absolute_difference_as_percent_of_the_mean_size": 1.6, "mean_absolute_difference_in_changes_between_members_as_percent_of_their_mean_size": 1.7}}}, {"quantity": "the adiabatic ionisation energy, in eV", "methods_and_checks": ["Single points in PySCF, in a triple-zeta basis with diffuse functions (quadruple zeta for CCSD(T)), on ωB97X-D3(BJ) structures, with a shared spin–orbit shift and, unless the value is vertical, zero-point energy. A member may never have been made. Each ion has the lowest form that any start reached. Other isomers weren't searched for, and may lie lower. The check that follows covers only the members that are marked as within it. On 23 measured adiabatic ionisation energies of transition metals' compounds (small oxides, carbonyls, Cp compounds and three monofluorides), ωB97M-V is off by a mean of 0.22 eV (2.9%), which passes the limit of 5% that was set beforehand, as do its trends."], "members": [{"member": "Ru(C4H6)", "ωB97M-V": 6.31, "PBE0-D3(BJ)": 6.29, "r²SCAN-D4": 6.3, "B2GP-PLYP-D3(BJ)": 6.43, "CCSD(T)": 6.47}, {"member": "Ru(C4H6)(CO)", "ωB97M-V": 6.91, "PBE0-D3(BJ)": 7.02, "r²SCAN-D4": 7.11, "B2GP-PLYP-D3(BJ)": 7.22, "CCSD(T)": 7.14}, {"member": "Ru(C4H6)(CO)2", "ωB97M-V": 6.99, "PBE0-D3(BJ)": 7.13, "r²SCAN-D4": 7.31, "B2GP-PLYP-D3(BJ)": 7.42}, {"member": "Ru(C4H6)(CO)3", "ωB97M-V": 7.54, "PBE0-D3(BJ)": 7.66, "r²SCAN-D4": 7.73, "B2GP-PLYP-D3(BJ)": 7.88}], "agreement": {"margin": 0.05, "all methods": {"on_each_member's_sign": {"agree": 4, "disagree": 0}, "on_each_pair's_order": {"agree": 6, "disagree": 0}}, "PBE0-D3(BJ) against ωB97M-V": {"on_each_member's_sign": {"agree": 4, "disagree": 0}, "on_each_pair's_order": {"agree": 6, "disagree": 0}, "mean_difference": 0.0875, "mean_absolute_difference_as_percent_of_the_mean_size": 1.4, "mean_absolute_difference_in_changes_between_members_as_percent_of_their_mean_size": 13.0}, "r²SCAN-D4 against ωB97M-V": {"on_each_member's_sign": {"agree": 4, "disagree": 0}, "on_each_pair's_order": {"agree": 6, "disagree": 0}, "mean_difference": 0.175, "mean_absolute_difference_as_percent_of_the_mean_size": 2.6, "mean_absolute_difference_in_changes_between_members_as_percent_of_their_mean_size": 26.5}, "B2GP-PLYP-D3(BJ) against ωB97M-V": {"on_each_member's_sign": {"agree": 4, "disagree": 0}, "on_each_pair's_order": {"agree": 6, "disagree": 0}, "mean_difference": 0.3, "mean_absolute_difference_as_percent_of_the_mean_size": 4.3, "mean_absolute_difference_in_changes_between_members_as_percent_of_their_mean_size": 25.5}, "CCSD(T) against ωB97M-V": {"on_each_member's_sign": {"agree": 2, "disagree": 0}, "on_each_pair's_order": {"agree": 1, "disagree": 0}, "mean_difference": 0.195, "mean_absolute_difference_as_percent_of_the_mean_size": 3.0, "mean_absolute_difference_in_changes_between_members_as_percent_of_their_mean_size": 11.7}}}, {"quantity": "the adiabatic electron affinity, in eV", "methods_and_checks": ["Single points in PySCF, in a triple-zeta basis with diffuse functions (quadruple zeta for CCSD(T)), on ωB97X-D3(BJ) structures, with a shared spin–orbit shift and, unless the value is vertical, zero-point energy. A member may never have been made. Each ion has the lowest form that any start reached. Other isomers weren't searched for, and may lie lower. The check that follows covers only the members that are marked as within it. On 36 measured adiabatic electron affinities of transition metals' compounds (mostly oxides and carbonyls, with only two halides), ωB97M-V is off by a mean of 0.20 eV (9.8%), which passes the limit of 12% that was set beforehand, as do its trends."], "members": [{"member": "Ru(C4H6)", "ωB97M-V": 0.24, "PBE0-D3(BJ)": 0.38, "r²SCAN-D4": 0.47, "B2GP-PLYP-D3(BJ)": 0.35, "CCSD(T)": 0.46}, {"member": "Ru(C4H6)(CO)", "ωB97M-V": 0.84, "PBE0-D3(BJ)": 0.93, "r²SCAN-D4": 1.01, "B2GP-PLYP-D3(BJ)": 0.97, "CCSD(T)": 0.95}, {"member": "Ru(C4H6)(CO)2", "ωB97M-V": 1.2, "PBE0-D3(BJ)": 1.31, "r²SCAN-D4": 1.43, "B2GP-PLYP-D3(BJ)": 1.32}, {"member": "Ru(C4H6)(CO)3", "note": "Ru(C4H6)(CO)3⁻ has 1 stretched or broken Ru–C bond (4.15 Å). So this value isn't comparable with an intact ion's.", "ωB97M-V": 0.3, "PBE0-D3(BJ)": 0.56, "r²SCAN-D4": 0.73, "B2GP-PLYP-D3(BJ)": 0.55}], "agreement": {"margin": 0.05, "all methods": {"on_each_member's_sign": {"agree": 4, "disagree": 0}, "on_each_pair's_order": {"agree": 6, "disagree": 0}}, "PBE0-D3(BJ) against ωB97M-V": {"on_each_member's_sign": {"agree": 4, "disagree": 0}, "on_each_pair's_order": {"agree": 6, "disagree": 0}, "mean_difference": 0.15, "mean_absolute_difference_as_percent_of_the_mean_size": 23.3, "mean_absolute_difference_in_changes_between_members_as_percent_of_their_mean_size": 15.8}, "r²SCAN-D4 against ωB97M-V": {"on_each_member's_sign": {"agree": 4, "disagree": 0}, "on_each_pair's_order": {"agree": 6, "disagree": 0}, "mean_difference": 0.265, "mean_absolute_difference_as_percent_of_the_mean_size": 41.1, "mean_absolute_difference_in_changes_between_members_as_percent_of_their_mean_size": 22.8}, "B2GP-PLYP-D3(BJ) against ωB97M-V": {"on_each_member's_sign": {"agree": 4, "disagree": 0}, "on_each_pair's_order": {"agree": 6, "disagree": 0}, "mean_difference": 0.153, "mean_absolute_difference_as_percent_of_the_mean_size": 23.6, "mean_absolute_difference_in_changes_between_members_as_percent_of_their_mean_size": 12.6}, "CCSD(T) against ωB97M-V": {"on_each_member's_sign": {"agree": 2, "disagree": 0}, "on_each_pair's_order": {"agree": 1, "disagree": 0}, "mean_difference": 0.165, "mean_absolute_difference_as_percent_of_the_mean_size": 30.6, "mean_absolute_difference_in_changes_between_members_as_percent_of_their_mean_size": 18.3}}}, {"quantity": "the peak of the total cross section for ionisation by electrons, in Å²", "methods_and_checks": ["The binary-encounter-Bethe (BEB) model, on PySCF's Hartree–Fock orbitals with its threshold moved to DFT's ionisation energy, or on G₀W₀'s levels from ωB97X-D3(BJ). Both have core potentials beyond Ne. On 1 measured peak cross section of a transition metal's compound, BEB on Hartree–Fock's levels is off by 0.30 Å² (2.0%), but that is too few to judge."], "members": [{"member": "Ru(C4H6)", "BEB on Hartree–Fock's levels": 17.5, "BEB on G₀W₀'s levels": 20.2}, {"member": "Ru(C4H6)(CO)", "BEB on Hartree–Fock's levels": 18.5, "BEB on G₀W₀'s levels": 21.2}, {"member": "Ru(C4H6)(CO)2", "BEB on Hartree–Fock's levels": 19.6, "BEB on G₀W₀'s levels": 23.1}, {"member": "Ru(C4H6)(CO)3", "BEB on Hartree–Fock's levels": 21.4, "BEB on G₀W₀'s levels": 25.4}], "agreement": {"BEB on G₀W₀'s levels against BEB on Hartree–Fock's levels": {"on_each_member's_sign": {"agree": 4, "disagree": 0}, "on_each_pair's_order": {"agree": 6, "disagree": 0}, "mean_difference": 3.22, "mean_absolute_difference_as_percent_of_the_mean_size": 16.8, "mean_absolute_difference_in_changes_between_members_as_percent_of_their_mean_size": 36.7}}}, {"quantity": "the mean static electronic polarisability, in Å³", "methods_and_checks": ["ωB97M-V without its VV10 term, in PySCF, with all electrons in x2c-TZVPPall and diffuse functions. The polarisability is the electronic part alone, from the dipole in small static fields. The check that follows covers only the members that are marked as within it. On 16 measured polarisabilities (of hydrides, halides, three metallocenes and OsO4), ωB97M-V is off by a mean of 0.31 Å³ (3.6%), which passes the limit of 6% that was set beforehand, as do its trends."], "members": [{"member": "Ru(C4H6)", "ωB97M-V": 11.9}, {"member": "Ru(C4H6)(CO)", "ωB97M-V": 14.5}, {"member": "Ru(C4H6)(CO)2", "ωB97M-V": 16.7}, {"member": "Ru(C4H6)(CO)3", "ωB97M-V": 18.6}]}]}